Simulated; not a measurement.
{"formula": "EuAlTeO6", "space_group": "P312", "property": "electric field gradients and quadrupole couplings", "method": {"name": "r²SCAN", "program": "dft", "known_error": "In our tests on 74 crystals, none a known magnet or with a U, 83 quadrupole couplings lay typically 10% from the measured ones, but small ones can be far off, and in four salts with nearly degenerate d orbitals Fe's Mössbauer splittings were mostly 1.6 to 3 times too large."}, "notes": ["The gradients are for atoms at rest. Vzz is the tensor's principal value of largest size. A coupling is the size of eQVzz/h, for the isotope's tabulated quadrupole moment Q (Stone, IAEA, INDC(NDS)-0833, 2021).", "Spin–orbit coupling is left out, which can move the gradients at and beside Eu and Te. In our tests it moved some heavy elements' by next to nothing, and Bi's in Bi₂Se₃ by over half.", "The remaining notes are on the crystal's structure and ground state.", "r²SCAN puts Eu's filled 4f levels too high, which narrows the gap of a compound of divalent Eu or closes it, and its volume can be 5% too small. It also binds trivalent Eu too weakly, by about 0.6 eV for each Eu atom beyond its usual error, in our test against measurement.", "Beside the open 4f shell of trivalent Ce, Eu or Yb, the gap in r²SCAN usually opens at the 4f levels, and was 4 to 8 times too narrow in our tests on five oxides.", "r²SCAN can choose the wrong magnetic order, or give one to a crystal that really has none."], "caution": "The crystal's structure or ground state is in some doubt; see the notes after the results.", "structure": {"cell": {"a": 5.038, "c": 5.022}, "sites": [["Eu", "1a", 0, 0, 0], ["Al", "1d", "1/3", "2/3", 0.5], ["Te", "1f", "2/3", "1/3", 0.5], ["O", "6l", 0.002, 0.3706, 0.7113]], "relaxed_in": "r²SCAN", "starting_structure": "a calculated one from the Alexandria database"}, "values": {"sites": {"Eu": {"Vzz_1e21_V_per_m2": null}, "Al": {"Vzz_1e21_V_per_m2": 0.42, "asymmetry": 0.02, "Vzz_axis": "along c", "isotope": "27Al", "quadrupole_coupling_size_MHz": 1.48, "highest_NQR_line_MHz": 0.443}, "Te": {"Vzz_1e21_V_per_m2": 2.43, "asymmetry": 0.15}, "O": {"Vzz_1e21_V_per_m2": 10.1, "asymmetry": 0.49, "isotope": "17O", "quadrupole_coupling_size_MHz": 6.25, "highest_NQR_line_MHz": 1.8}}}, "ground_state": {"method": "r²SCAN", "program": "dft", "energy_above_hull_meV_per_atom": 0, "magnetic_order": "ferromagnetic", "kind_of_order_is_decided_in_this_method": false}, "notes_on_the_results": {"notes": ["In 10²¹ V/m², Vzz comes out as −9.17 (asymmetry 0.58) at Eu. That isn't given as a value, since the f shell isn't half full, and this calculation can't be relied on for which of its orbitals are filled.", "By Löwdin's projections, Al's p orbital along the axis of Vzz holds 0.42 electrons, and the two across it 0.43 each on average. These counts move charge from anions to cations, so they compare only between sites with like neighbours, and to about 0.03 electron. In our tests an imbalance of under 0.2 electron followed the gradient poorly.", "The gradients are those of the magnetic state, whose order, uneven filling of the orbitals or slight distortion can give a site a gradient or an asymmetry that the structure's symmetry forbids. Where it makes a site's atoms differ, the largest is given. Vzz runs from +9.7 to +10.1 at O. An NQR line leaves out the hyperfine field of that order, which would split it.", "The remaining notes are on the crystal's structure and ground state.", "Its Eu has a moment of about 6 μB, which marks it as trivalent, or nearly so. The real trivalent ion has no moment in its ground state, since its orbital moment, which is left out here, cancels its spin. r²SCAN also puts its one empty majority-spin 4f level at or just above the Fermi level, which closes any real gap or makes it far too narrow.", "The magnetic order is undecided, since the lowest states are too close to rank with confidence.", "A distortion to a lower symmetry strains the crystal by up to 0.7% and shifts atoms by up to 0.01 Å, which is averaged out in the structure that is given."]}, "run_times": {"this_property": ["r²SCAN single point with electric field gradients (9 atoms, 360 k-points, spin-polarised): 53 s on 16 vCPUs (Intel Xeon).", "r²SCAN single point (9 atoms, 360 k-points, spin-polarised): 71 s on 16 vCPUs (Intel Xeon).", "Together these used 33 vCPU-minutes."]}}